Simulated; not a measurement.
{"formula": "InGaSeS2", "space_group": "Cmc2_1", "property": "quasiparticle band gap", "method": {"name": "G₀W₀ from r²SCAN, without phonons or spin–orbit coupling, but for the values that name the coupling", "program": "dft", "known_error": "In our tests on 16 semiconductors with heavy atoms, none an oxide, G₀W₀ from r²SCAN missed the measured band gap by 0.2 eV on average without spin–orbit coupling, and by 0.13 with it."}, "notes": ["For the gap with spin–orbit coupling, each band edge is moved as the coupling moves it in r²SCAN.", "The DFT code gives the quasiparticle levels, and our own scripts extrapolate them in plane waves and k-points and interpolate them onto a denser mesh of k-points.", "Coordinates of k are in the reciprocal axes of the conventional cell."], "values": {"band_gap_eV": 2.65, "gap_type": "indirect", "valence_top_at": "near k = (0.33, 1, 0)", "conduction_bottom_at": "Γ", "least_direct_gap_eV": 2.81, "least_direct_gap_at": "Γ", "numerical_error_eV": 0.06, "quasiparticle_weight_at_valence_top": 0.77, "quasiparticle_weight_at_conduction_bottom": 0.8, "gap_between_the_same_states_in_r²SCAN_eV": 1.95, "gap_between_the_same_states_with_bare_exchange_eV": 8.0, "band_gap_with_spin_orbit_eV": 2.64, "least_direct_gap_with_spin_orbit_eV": 2.76}, "structure": {"cell": {"a": 3.846, "b": 19.529, "c": 6.216}, "sites": [["In", "4a", 0, 0.1689, 0], ["Ga", "4a", 0, 0.3827, 0.0529], ["Se", "4a", 0, 0.0609, 0.7096], ["S", "4a", 0, 0.2794, 0.2396], ["S", "4a", 0, 0.3914, 0.6948]], "relaxed_in": "r²SCAN+rVV10", "starting_structure": "a calculated one, made by putting other elements into a structure from the Materials Project or the Crystallography Open Database and relaxing it with the learned potential PET-OMat"}, "ground_state": {"method": "r²SCAN+rVV10", "program": "dft", "energy_above_hull_meV_per_atom": 0, "band_gap_eV": 1.93, "magnetic_order": "none"}, "notes_on_the_results": {"notes": ["G₀W₀ starts from r²SCAN without rVV10, whose gap on this structure is 1.95 eV.", "On 36 k-points, with the screening and the empty bands cut off at 100 eV, G₀W₀'s gap is an unconverged 2.61 eV. Extrapolating the mesh, from 20 and 36 points, changes that by +0.03 eV. Extrapolating the basis, by runs with harder PAW files and cutoffs of up to 260 eV on a coarser mesh, and by a remainder that is fitted to higher cutoffs in small cells, changes it by +0.01 eV. The numerical error is about ±0.06 eV, mostly from the basis.", "Spin–orbit coupling changes r²SCAN's gap by under 0.02 eV."]}, "run_times": {"this_property": ["G₀W₀@r²SCAN quasiparticle energies with their ground state, 3 runs (10 atoms): from 26 s (2×2×2 k-mesh, 584 bands, 100 eV screening cutoff) to 88 s (20 k-points, 584 bands, 100 eV screening cutoff) on 4 vCPUs (Intel Xeon), summing to 3.1 min.", "G₀W₀@r²SCAN quasiparticle energies with their ground state, 3 runs (10 atoms): from 30 s (36 k-points, 584 bands, 100 eV screening cutoff) to 2.6 min (2×2×2 k-mesh, 2,292 bands, 260 eV screening cutoff) on 16 vCPUs (Intel Xeon), summing to 4.0 min.", "r²SCAN+rVV10 single point with band energies, 2 runs (10 atoms, 40 k-points): 12 s (bands at 1 k-point) and 16 s (bands at 16 k-points) on 4 vCPUs (Intel Xeon).", "r²SCAN single point, 2 runs (10 atoms): 13 s (40 k-points) and 18 s (200 k-points) on 4 vCPUs (AMD EPYC).", "r²SCAN single point with band energies, 2 runs (10 atoms, 40 k-points): 18 s (bands at 28 k-points) and 23 s (bands at 63 k-points) on 4 vCPUs (AMD EPYC).", "r²SCAN+SOC single point with band energies (10 atoms, 40 k-points, with a search for the band edges over many further k-points): 20 s on 16 vCPUs (Intel Xeon).", "r²SCAN single point with band energies (10 atoms, 40 k-points, bands at 2 k-points): 11 s on 4 vCPUs (Intel Xeon).", "Together these used 90 vCPU-minutes."]}}